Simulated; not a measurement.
{"formula": "Mg2Cu5Zn", "space_group": "P4/mmm", "property": "electric field gradients and quadrupole couplings", "method": {"name": "r²SCAN", "program": "dft", "known_error": "In our tests on 74 crystals, 83 quadrupole couplings of various elements lay typically 10% from the measured ones, and within 25% four times in five, though small ones can be far off."}, "caution": "Some of these results are doubtful; see the notes after them.", "values": {"sites": null}, "structure": {"cell": {"a": 4.196, "c": 6.015}, "sites": [["Mg", "1a", 0, 0, 0], ["Mg", "1d", 0.5, 0.5, 0.5], ["Cu", "1b", 0, 0, 0.5], ["Cu", "4i", 0, 0.5, 0.254], ["Zn", "1c", 0.5, 0.5, 0]], "relaxed_in": "r²SCAN", "starting_structure": "a calculated one from the Open Quantum Materials Database"}, "ground_state": {"method": "r²SCAN", "program": "dft", "energy_above_hull_meV_per_atom": 81, "magnetic_order": "none"}, "notes_on_the_results": {"notes": ["The gradients are for atoms at rest. Vzz is the tensor's principal value of largest size, in 10²¹ V/m², and η its asymmetry. C_Q is the size of eQVzz/h, for ⁶³Cu, which has spin 3/2 and Q = −220 mb (Stone, IAEA, INDC(NDS)-0833, 2021). A site's number counts its element's sites in the structure's order. None is given as a value, since a gradient at Cu didn't settle.", "The gradient at Cu1 didn't settle, since its Vzz of about −0.07 changes by 0.16 on a coarser mesh of k-points.", "At Cu2, Vzz = −0.96 at right angles to c and η = 0.67, so ⁶³Cu has C_Q = 5.10 MHz and its NQR line at 2.73 MHz. A coarser mesh of k-points changes it by 9%.", "By Löwdin's projections, Cu2's d orbitals hold 9.85 electrons, and dxy + dx²−y² − (dxz + dyz)/2 − dz² is 0.00, with z along the axis of Vzz. These counts move charge from anions to cations, so they compare only between sites with like neighbours, and to about 0.03 electron. A positive imbalance makes Vzz more positive, but uneven p orbitals, which aren't counted, often outweigh it.", "Vzz at other sites: Mg1 −0.24, Mg2 +0.26, Zn −0.01.", "At another element's site that isn't called unsure, a coarser mesh of k-points may change the gradient by up to a quarter, or by 0.04 × 10²¹ V/m² where it is small."]}, "run_times": {"this_property": ["r²SCAN single point with electric field gradients (8 atoms, 3,600 k-points): 18 s on 16 vCPUs (AMD EPYC).", "r²SCAN single point with electric field gradients (8 atoms, 1,694 k-points): 26 s on 4 vCPUs (AMD EPYC).", "r²SCAN single point (8 atoms, 810 k-points): 25 s on 4 vCPUs (AMD EPYC).", "Together these used 8.2 vCPU-minutes."]}}